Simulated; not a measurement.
{"formula": "Li2In2GeSe6", "space_group": "Cc", "property": "Bader charges", "method": {"name": "r²SCAN+rVV10, with Bader's analysis of the density", "program": "our DFT code", "known_error": "In our tests on over 100 crystals, our DFT code's and VASP's mean charges of an element differed by 0.01 e in the median, and by about 0.3 e at most, in perchlorates, where our DFT code's match a calculation with all the electrons."}, "notes": ["Sites are numbered by element in the order of the structure's list, and are given only where an element's atoms differ by 0.05 e or more.", "A Bader charge is not an oxidation state: in a salt it's usually smaller, and in an alloy it also counts how the atoms share the space.", "Our own script averages the atoms' charges, and gives any maximum of the density on a bond between two like atoms of a non-metal or metalloid to those atoms.", "The remaining notes are on the crystal's structure and ground state.", "The gap in r²SCAN+rVV10 is typically 20 to 30% too narrow, by our tests."], "structure": {"cell": {"a": 12.762, "b": 7.449, "c": 12.694, "beta": 110.04}, "sites": [["Li", "4a", 0, 0.1005, 0], ["Li", "4a", 0.211, 0.2947, 0.6676], ["In", "4a", 0.0234, 0.4068, 0.3142], ["In", "4a", 0.3458, 0.0702, 0.0102], ["Ge", "4a", 0.275, 0.2336, 0.2517], ["Se", "4a", 0.0182, 0.2549, 0.4971], ["Se", "4a", 0.1965, 0.2623, 0.0577], ["Se", "4a", 0.2031, 0.9775, 0.3061], ["Se", "4a", 0.2299, 0.4859, 0.3371], ["Se", "4a", 0.3972, 0.2301, 0.6235], ["Se", "4a", 0.4684, 0.2491, 0.3031]], "relaxed_in": "r²SCAN+rVV10", "starting_structure": "a measured one from the Crystallography Open Database"}, "values": {"mean_charges_e": {"Li": 0.9, "In": 1.16, "Ge": 1.05, "Se": -0.86}, "charges_of_unlike_sites_e": {"Se1": -0.98, "Se2": -0.8, "Se3": -0.8, "Se4": -0.81, "Se5": -0.97, "Se6": -0.81}, "mean_basin_volumes_Å3": {"Li": 4.2, "In": 20.0, "Ge": 14.5, "Se": 36.7}}, "ground_state": {"method": "r²SCAN+rVV10", "program": "our DFT code", "energy_above_hull_meV_per_atom": 5, "magnetic_order": "none"}, "run_times": {"this_property": ["Our DFT code, r²SCAN+rVV10 single point with Bader charges (22 atoms, 75 k-points): 38 s on 16 vCPUs (AMD EPYC)."]}}